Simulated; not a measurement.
{"formula": "Eu2Re2O7", "space_group": "Ima2", "property": "relaxed structure and formation energy", "method": {"name": "r²SCAN", "program": "dft", "known_error": "On oxides and halides in our tests, it missed measured formation enthalpies by 0.07 eV per atom and volumes by 1% on average. Its competing phases and elements may have used any of our builds. Put on one zero, their energies agreed within 0.13 meV per atom in nine of ten, but about one magnetic run in fifty ended in another state."}, "notes": ["A learned potential took the relaxation's first steps, and DFT finished it. No distortion of lower symmetry was looked for, except any that an order of spins or orbitals brings, so the crystal may be unstable against one.", "The values with spin–orbit coupling rest on a further run, with no atom moved and the spins started along c. All the others leave it out.", "The hull is built from a list of measured and predicted phases of these elements, in the same method. Most of those were relaxed by a learned potential and then loosely by DFT, which in a few left the potential's cell as it was.", "In our tests the cohesive energies of 22 transition metals missed by 0.4 eV per atom on average, and a compound carries its elements' errors in proportion.", "The states at the Fermi level are averaged over about 0.1 eV.", "A label such as Eu1 counts that element's sites, in the structure's order.", "The formation energy is relative to distorted bcc Eu (antiferromagnetic in r²SCAN), hcp Re and O₂ molecules.", "r²SCAN can make the volume of a compound of divalent Eu 5% too small.", "The magnetic orders were compared without spin–orbit coupling, which is strong on Re, and can change which is lowest.", "r²SCAN can give a metal moments that are too large, or that the real one lacks, and can choose the wrong order."], "caution": "Some of these results are doubtful; see the notes after them.", "values": {"formation_energy_eV_per_atom": -2.373, "energy_above_hull_meV_per_atom": 61, "cohesive_energy_eV_per_atom": 5.95, "band_gap_eV": 0.0, "states_at_fermi_level_per_eV_per_atom": 0.75, "unenhanced_sommerfeld_coefficient_mJ_per_K2_per_mol_of_atoms": 1.76, "density_g_per_cm3": 9.2, "volume_Å3_per_atom": 12.94, "magnetic_order": "antiferromagnetic", "kind_of_order_is_decided_in_this_method": false, "net_moment_μB_per_formula_unit": 0.0, "formation_energy_with_spin_orbit_eV_per_atom": -2.368, "band_gap_with_spin_orbit_eV": 0.0, "states_at_fermi_level_with_spin_orbit_per_eV_per_atom": 0.79, "dimensions_of_bonding": 3, "is_polar": true, "nearest_neighbours_Å": {"Re–O": 1.94, "Eu–O": 2.26}, "neighbours": {"Eu1": "8 O (2 at 2.26 and 6 at 2.56 to 2.82 Å, the nearest two 177° apart) [EuO₈ hexagonal bipyramid]", "Eu2": "8 O (6 at 2.40 to 2.59 and 2 at 2.93 Å) [distorted EuO₈ cube; 1 more O at 3.37 Å]", "Re1": "6 O (2 at 1.98, 2 at 2.00 and 2 at 2.01 Å) [ReO₆ octahedron, angles 81 to 97°]", "Re2": "6 O at 1.94 to 2.00 Å [ReO₆ octahedron, angles 83 to 97°]", "O1 and O3": "2 Re at 1.97 to 2.01 Å (135 to 136° apart) and 2 Eu at 2.57 to 2.82 Å", "O2": "1 Re at 2.00 Å and 3 Eu (1 at 2.26, 1 at 2.40 and 1 at 2.44 Å)", "O4": "2 Re at 1.94 and 1.98 Å (140° apart) and 2 Eu at 2.56 and 2.93 Å"}, "shortest_distances_of_other_pairs_Å": {"Eu–Re": 3.56, "Eu–Eu": 3.64, "Re–Re": 3.68}, "lowest_mixture_of_other_formulas": [{"formula": "Eu3Re2O9", "space_group": "P-1", "share_of_atoms": 0.606, "formation_energy_eV_per_atom": -2.595, "structure_is_by_analogy": true}, {"formula": "Eu4Re6O19", "space_group": "I23", "share_of_atoms": 0.377, "formation_energy_eV_per_atom": -2.286, "structure_is_by_analogy": true}, {"formula": "Re", "share_of_atoms": 0.017}], "energy_above_that_mixture_meV_per_atom": 61}, "structure": {"cell": {"a": 10.347, "b": 7.449, "c": 7.389}, "sites": [["Eu", "4a", 0, 0, 0], ["Eu", "4b", 0.25, 0.2285, 0.2588], ["Re", "4a", 0, 0, 0.5067], ["Re", "4b", 0.25, 0.7505, 0.2582], ["O", "4b", 0.25, 0.649, 0.5075], ["O", "8c", 0.1, 0.2296, 0.5071], ["O", "8c", 0.1174, 0.5642, 0.8003], ["O", "8c", 0.1183, 0.5718, 0.2051]], "relaxed_in": "r²SCAN", "before_relaxation": {"source": "a calculated one from the Open Quantum Materials Database", "space_group": "Ima2", "cell": {"a": 10.188, "b": 7.531, "c": 7.274}, "sites": [["Eu", "4a", 0, 0, 0], ["Eu", "4b", 0.25, 0.2062, 0.2577], ["Re", "4a", 0, 0, 0.5099], ["Re", "4b", 0.25, 0.7496, 0.2645], ["O", "4b", 0.25, 0.6553, 0.5119], ["O", "8c", 0.0974, 0.2248, 0.5058], ["O", "8c", 0.1149, 0.5631, 0.7986], ["O", "8c", 0.1166, 0.5843, 0.1941]]}}, "notes_on_the_results": {"notes": ["Through its 8 O, Eu1 shares edges with 4 Eu and 6 Re, and corners with 2 Eu and 2 Re. Through its 8 O, Eu2 shares edges with 6 Eu and 6 Re. Through its 6 O, Re1 shares edges with 6 Eu, and corners with 2 Eu and 4 Re (Re–O–Re 135 to 140°). Through its 6 O, Re2 shares edges with 6 Eu, and corners with 6 Re (Re–O–Re 135 to 140°).", "Another structure of this formula, one built by analogy in space group Fd-3m, lies 27 meV per atom below the crystal. That structure has a formation energy of −2.400 eV per atom and 12.9 Å³ per atom, and is listed with 22 atoms in its primitive cell. On its own mesh of k-points, that structure's gap is zero in r²SCAN (a full calculation may find another magnetic order, and a gap that differs by about 1 eV).", "Its Eu has a moment of about 6 μB, which marks it as trivalent, or nearly so. The real trivalent ion has no moment in its ground state, since its orbital moment, which is left out here, cancels its spin. r²SCAN also puts its one empty majority-spin 4f level at or just above the Fermi level, which closes any real gap or makes it far too narrow.", "The magnetic order is undecided, since the lowest states are too close to rank with confidence.", "Against the structure on which the magnetic orders were first compared, the lowest one's relaxation strains the crystal by up to 1.1% and shifts atoms by up to 0.09 Å.", "It has no gap, as the valence and conduction bands overlap, by at least 0.03 eV. r²SCAN puts europium's filled 4f states too high, which often closes a gap. In that functional the crystal's electrons nearly fill whole bands, so the real one may well be a semiconductor."]}, "run_times": {"relaxation_and_ground_state": ["The learned potential PET-OMat, first guess at the structure, which DFT may not use (22 atoms): 9 s on 4 vCPUs (Intel Xeon).", "r²SCAN single point, 10 runs (22 atoms, spin-polarised): from 47 s to 65 s (both of those: 4×4×4 k-mesh, light settings) on 4 vCPUs (Intel Xeon), summing to 8.8 min.", "r²SCAN single point, 63 runs (spin-polarised): from 13 s (22 atoms, 4×4×4 k-mesh, light settings) to 2.6 min (44 atoms, 150 k-points) on 16 vCPUs, summing to 39 min.", "r²SCAN relaxation (22 atoms, 5×5×5 k-mesh, spin-polarised, 8 steps): 9.6 min on 16 vCPUs (Intel Xeon).", "r²SCAN relaxation, 12 runs (spin-polarised): from 67 s (22 atoms, 5×5×5 k-mesh, 4 steps) to 5.9 min (44 atoms, 72 k-points, 9 steps) on 16 vCPUs, summing to 34 min.", "r²SCAN single point with band energies (44 atoms, 150 k-points, bands at 107 k-points, spin-polarised): 5.2 min on 16 vCPUs (Intel Xeon).", "r²SCAN single point with density of states (44 atoms, 32 k-points, 256-point k-mesh for the density of states, spin-polarised): 1.8 min on 16 vCPUs (Intel Xeon).", "r²SCAN+SOC single point with density of states (44 atoms, 32 k-points, 256-point k-mesh for the density of states): 5.5 min on 16 vCPUs (Intel Xeon).", "Together these used 26 vCPU-hours."]}}